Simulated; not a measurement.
{"material": "amorphous SiO₂/largely crystalline HfO₂ with an oxide layer of 75% Ac and 25% Y", "family": "dipole layers between amorphous silica and largely crystalline hafnia", "design": {"dopant": "Y", "codopant": "Ac", "share": 75}, "added_cations_1e14_per_cm2": {"Ac": 5.44, "Y": 1.81}, "method": "Learned potentials made this structure. NEP89 quenched the two films, and PET-MAD relaxed them, and then, with every mass set to 25 u, melted the middle of the stack at 5000 K, held it at 3200 K for 4.5 ps, cooled it to 1400 K in 9 ps and then to 100 K, and relaxed it. r²SCAN at 500 eV (PAW, Γ point, dipole correction) then relaxed it for up to 12 steps, towards 0.12 eV/Å. Atoms tagged 0 stayed where the potentials put them, and those tagged 2 moved as one body. The undoped stacks' and crystalline oxides' values were calculated beforehand in the DFT code, with the same PAW files. A threshold shift is the vacuum step of a blank, which is the same stack with a layer of HfO₂, less this stack's.", "check_against_measurements": "This method missed its check: for six elements, differences between mean shifts were 0.32 V off, where 0.25 was allowed and predicting no change gives 0.44. That supports a large change's direction, and not its size. The other quantities are unchecked. No measured shift was compared for Ac. Measured with Y alone, in other stacks: −0.14 V for 0.1 nm of its oxide, and −0.22 V for 0.7 nm (Zheng et al., IEEE Transactions on Electron Devices, 2022).", "limits": "There is no silicon channel, gate metal or fixed charge, and the layer was put at the interface by hand. The potentials have no explicit long-range electrostatics. PET-MAD's energies favour large dipoles more than r²SCAN's do, so it probably exaggerates differences between layers. The slab's free faces can set its gap. The melt's height is fixed by an assumed volume for each oxide, which the added thickness mostly repeats.", "note": "This is one small glass. Its step scatters from glass to glass by 0.6 to 1.2 V, depending on the layer, so only the mean of many is a prediction. A state's shares are as the DFT code divides it among the atoms, and another division would give other shares.", "zero_of_the_shifts": "The blank only adds HfO₂ to HfO₂, which should shift nothing, yet its vacuum step lies 0.26 ± 0.05 V from that of the stack with no layer, for an unknown cause. So the zero of these shifts is unsure by about that much, and those from the blank were mostly more negative than the measured ones.", "threshold_shift_of_all_cells_V": {"mean": -0.555, "standard_error": 0.07, "cells": 128, "mean_from_the_stack_with_no_layer": -0.291}, "r2SCAN": {"vacuum_step_hafnia_less_silica_eV": -0.602, "slab_gap_eV": 4.188, "highest_filled_state_shares": {"O": 0.94, "Si": 0.0, "Hf": 0.0, "Ac": 0.04, "Y": 0.0}, "lowest_empty_state_shares": {"O": 0.4, "Si": 0.0, "Hf": 0.6, "Ac": 0.0, "Y": 0.0}, "threshold_shift_V": -0.983, "largest_force_left_eV_per_angstrom": 0.115, "dopants": {"Ac": {"effective_coordination_number": 5.51, "oxygen_bond_angstrom": 2.548, "share_of_its_oxygens_on_Si": 0.42, "share_of_its_oxygens_on_Hf": 0.65}, "Y": {"effective_coordination_number": 5.31, "oxygen_bond_angstrom": 2.262, "share_of_its_oxygens_on_Si": 0.27, "share_of_its_oxygens_on_Hf": 0.64}}, "Si_O_Si_bridges": 43, "oxygens_on_one_Si": 10, "O_O_bonds": 0}, "structure_from_the_learned_potentials": {"cell_angstrom": [10.5, 10.5, 30.0], "elements": "O O Si O O O O Si O O O Si O O O Si O Si Si O O O O O O O Si O Si Si O O O Si O O Si O Si O Si O O O O Si O O Si O Si O O O O Si O O Si O O Si Si O O Si Si O Si Si O O O Hf O Hf O Hf Hf Hf Hf Hf O O O O O Hf O O O O O O O Hf O Hf O Hf O Hf O O Hf O Hf O Hf O O O Hf O O O O Hf O O O O O Hf O Hf Hf O O O Hf O Hf O O O O Hf O Hf O O O O O O O Ac Y O O O O Y Ac O Ac Ac Ac O O O Ac O", "tags": "01110110011110011111010011011001010100000110011000001100011110110000110111122212122222121112121122212221112212111122212212121121121111112222212111111111111111111111", "positions_angstrom": [[8.967, 6.445, 8.424], [0.034, 10.032, 13.234], [1.387, 3.458, 12.302], [5.13, 6.408, 10.194], [9.405, 0.626, 8.31], [8.528, 4.604, 13.134], [9.315, 5.01, 10.588], [9.169, 3.607, 6.555], [5.308, 5.463, 5.596], [5.351, 2.599, 13.73], [7.014, 8.964, 12.84], [7.528, 7.64, 12.047], [3.493, 8.179, 12.568], [7.286, 8.563, 8.188], [1.901, 3.538, 7.837], [0.846, 0.445, 12.165], [8.511, 0.006, 10.755], [2.02, 4.336, 9.252], [9.709, 10.323, 9.686], [2.951, 9.433, 10.007], [4.008, 9.13, 7.677], [3.601, 4.693, 9.348], [6.119, 5.39, 8.029], [0.86, 5.498, 9.097], [4.8, 10.244, 11.632], [8.747, 2.645, 11.371], [3.455, 10.267, 8.672], [8.684, 7.643, 15.064], [3.357, 9.439, 11.599], [6.698, 5.622, 6.477], [3.082, 10.198, 5.515], [0.488, 0.291, 10.578], [2.336, 0.606, 7.848], [7.947, 1.257, 11.609], [7.866, 4.524, 6.13], [0.634, 2.019, 12.617], [9.377, 0.523, 6.683], [7.292, 7.122, 6.121], [1.704, 3.716, 6.234], [3.676, 7.601, 5.381], [1.979, 0.696, 6.254], [2.386, 0.038, 12.347], [6.396, 6.57, 12.501], [3.804, 6.419, 7.561], [4.608, 0.813, 9.195], [4.319, 3.171, 12.644], [6.538, 1.539, 10.916], [8.884, 2.026, 6.231], [8.414, 7.812, 9.098], [9.402, 3.874, 8.14], [4.685, 5.792, 8.752], [0.396, 0.261, 6.106], [1.654, 3.599, 10.695], [4.573, 4.77, 12.327], [2.661, 4.949, 5.671], [9.754, 5.168, 9.045], [0.123, 4.007, 5.873], [0.702, 4.665, 13.103], [5.595, 2.24, 15.361], [6.81, 4.45, 11.045], [7.598, 7.584, 10.457], [7.172, 8.71, 6.554], [8.338, 4.199, 11.583], [4.186, 2.318, 11.299], [8.358, 9.813, 6.185], [4.127, 9.036, 6.06], [3.829, 6.07, 5.978], [2.122, 2.226, 5.678], [5.705, 5.558, 11.454], [5.043, 1.074, 10.728], [5.762, 9.239, 5.888], [9.728, 8.743, 9.332], [5.323, 5.057, 18.45], [9.75, 6.122, 14.064], [3.828, 4.892, 20.926], [3.865, 9.57, 23.084], [0.364, 5.689, 24.564], [2.112, 1.734, 24.187], [8.711, 9.407, 13.836], [7.361, 4.326, 23.094], [5.756, 5.357, 20.369], [2.114, 6.986, 24.192], [9.103, 5.736, 22.612], [7.365, 8.134, 24.619], [9.101, 0.486, 22.601], [0.363, 8.132, 24.615], [7.797, 1.889, 20.25], [0.363, 4.323, 23.089], [1.445, 9.876, 18.254], [0.538, 1.223, 16.102], [7.519, 4.495, 20.917], [5.616, 8.456, 22.803], [3.75, 10.113, 20.705], [2.112, 5.735, 22.609], [7.245, 9.917, 20.996], [0.303, 5.186, 17.431], [7.361, 2.881, 24.617], [7.363, 9.572, 23.084], [9.11, 3.21, 22.8], [9.33, 3.392, 20.007], [9.112, 8.456, 22.8], [0.362, 9.571, 23.086], [7.358, 0.439, 24.558], [1.974, 4.673, 16.37], [8.765, 6.617, 20.54], [7.145, 2.464, 15.867], [9.109, 1.735, 24.186], [5.611, 3.209, 22.803], [2.607, 1.218, 20.639], [5.614, 5.738, 22.61], [0.308, 6.893, 20.796], [0.317, 4.3, 21.028], [0.49, 1.332, 18.055], [3.168, 8.82, 16.08], [3.864, 0.436, 24.557], [2.115, 3.206, 22.798], [0.363, 2.879, 24.61], [9.084, 0.048, 20.373], [5.61, 0.486, 22.599], [3.864, 8.131, 24.614], [4.539, 3.174, 16.133], [2.113, 8.456, 22.8], [9.166, 0.33, 18.341], [5.615, 6.985, 24.197], [0.963, 7.0, 14.549], [1.978, 5.738, 20.532], [5.611, 1.732, 24.187], [10.038, 3.195, 18.048], [6.768, 6.986, 20.087], [0.355, 0.439, 24.557], [5.96, 1.011, 20.548], [0.038, 1.693, 20.197], [0.685, 8.347, 19.416], [5.674, 0.392, 18.715], [9.165, 5.378, 19.026], [0.425, 9.745, 20.948], [7.36, 5.689, 24.574], [9.112, 6.986, 24.196], [3.86, 2.878, 24.616], [3.863, 4.323, 23.091], [2.11, 0.484, 22.604], [9.11, 8.422, 19.646], [3.863, 5.688, 24.566], [4.273, 2.207, 20.647], [2.391, 1.865, 18.708], [2.792, 3.303, 13.193], [5.1, 6.594, 15.291], [4.074, 9.031, 18.356], [7.195, 0.159, 17.1], [1.76, 4.772, 18.847], [2.581, 7.466, 19.624], [8.091, 0.914, 13.172], [5.43, 0.624, 15.58], [3.49, 3.731, 17.93], [2.964, 5.686, 14.51], [6.221, 8.649, 16.948], [0.867, 9.052, 15.902], [4.947, 8.939, 14.508], [9.336, 2.446, 14.854], [9.524, 5.004, 15.774], [8.688, 10.364, 15.515], [0.419, 7.216, 17.644], [6.892, 6.398, 16.728], [9.051, 7.474, 12.583]]}, "structure_after_r2SCAN": {"cell_angstrom": [10.5, 10.5, 30.0], "elements": "O O Si O O O O Si O O O Si O O O Si O Si Si O O O O O O O Si O Si Si O O O Si O O Si O Si O Si O O O O Si O O Si O Si O O O O Si O O Si O O Si Si O O Si Si O Si Si O O O Hf O Hf O Hf Hf Hf Hf Hf O O O O O Hf O O O O O O O Hf O Hf O Hf O Hf O O Hf O Hf O Hf O O O Hf O O O O Hf O O O O O Hf O Hf Hf O O O Hf O Hf O O O O Hf O Hf O O O O O O O Ac Y O O O O Y Ac O Ac Ac Ac O O O Ac O", "tags": "01110110011110011111010011011001010100000110011000001100011110110000110111122212122222121112121122212221112212111122212212121121121111112222212111111111111111111111", "positions_angstrom": [[8.967, 6.445, 8.424], [-0.055, 10.175, 13.132], [1.357, 3.572, 12.288], [5.091, 6.496, 10.149], [9.405, 0.626, 8.31], [8.463, 4.76, 13.073], [9.32, 5.071, 10.579], [9.169, 3.607, 6.555], [5.308, 5.463, 5.596], [5.35, 2.747, 13.615], [6.946, 9.105, 12.72], [7.475, 7.762, 11.997], [3.446, 8.209, 12.518], [7.286, 8.563, 8.188], [1.901, 3.538, 7.837], [0.821, 0.558, 12.108], [8.499, 0.094, 10.754], [2.024, 4.347, 9.249], [9.693, 10.351, 9.698], [2.925, 9.453, 9.992], [4.008, 9.13, 7.677], [3.611, 4.687, 9.329], [6.119, 5.39, 8.029], [0.86, 5.498, 9.097], [4.736, 10.328, 11.641], [8.693, 2.745, 11.336], [3.455, 10.267, 8.672], [8.619, 7.882, 14.946], [3.312, 9.484, 11.586], [6.698, 5.622, 6.477], [3.082, 10.198, 5.515], [0.488, 0.371, 10.52], [2.336, 0.606, 7.848], [7.88, 1.363, 11.549], [7.866, 4.524, 6.13], [0.615, 2.124, 12.559], [9.377, 0.523, 6.683], [7.292, 7.122, 6.121], [1.704, 3.716, 6.234], [3.676, 7.601, 5.381], [1.979, 0.696, 6.254], [2.342, 0.096, 12.322], [6.372, 6.67, 12.47], [3.804, 6.419, 7.561], [4.608, 0.813, 9.195], [4.266, 3.297, 12.576], [6.496, 1.617, 10.809], [8.884, 2.026, 6.231], [8.414, 7.812, 9.098], [9.402, 3.874, 8.14], [4.685, 5.792, 8.752], [0.396, 0.261, 6.106], [1.65, 3.639, 10.679], [4.527, 4.884, 12.226], [2.661, 4.949, 5.671], [9.754, 5.168, 9.045], [0.123, 4.007, 5.873], [0.632, 4.79, 13.023], [5.498, 2.536, 15.282], [6.78, 4.551, 10.976], [7.54, 7.583, 10.413], [7.172, 8.71, 6.554], [8.293, 4.302, 11.547], [4.136, 2.397, 11.256], [8.358, 9.813, 6.185], [4.127, 9.036, 6.06], [3.829, 6.07, 5.978], [2.122, 2.226, 5.678], [5.697, 5.668, 11.414], [4.995, 1.141, 10.723], [5.762, 9.239, 5.888], [9.705, 8.764, 9.365], [5.286, 5.415, 18.313], [9.733, 6.37, 13.965], [3.752, 5.594, 20.792], [3.79, 10.314, 22.902], [0.289, 6.433, 24.382], [2.037, 2.478, 24.005], [8.618, 9.612, 13.758], [7.286, 5.07, 22.912], [5.671, 5.917, 20.166], [2.039, 7.73, 24.01], [9.028, 6.48, 22.43], [7.29, 8.878, 24.437], [9.026, 1.23, 22.419], [0.288, 8.876, 24.432], [7.749, 2.558, 20.073], [0.288, 5.067, 22.907], [1.331, 10.414, 18.028], [0.476, 1.689, 15.924], [7.472, 5.192, 20.765], [5.541, 9.2, 22.621], [3.708, 10.852, 20.586], [2.037, 6.479, 22.426], [7.17, 10.601, 20.827], [0.31, 5.681, 17.247], [7.286, 3.625, 24.434], [7.288, 10.316, 22.902], [9.035, 3.954, 22.618], [9.313, 3.986, 19.825], [9.037, 9.2, 22.618], [0.287, 10.315, 22.903], [7.283, 1.183, 24.376], [1.959, 5.121, 16.222], [8.669, 7.203, 20.302], [7.057, 2.706, 15.775], [9.034, 2.48, 24.004], [5.536, 3.954, 22.62], [2.557, 1.944, 20.466], [5.54, 6.482, 22.428], [0.193, 7.483, 20.577], [0.249, 4.953, 20.851], [0.45, 1.857, 17.853], [3.094, 9.189, 15.952], [3.79, 1.18, 24.375], [2.04, 3.951, 22.615], [0.288, 3.623, 24.427], [9.019, 0.687, 20.202], [5.535, 1.231, 22.416], [3.789, 8.875, 24.432], [4.478, 3.595, 15.921], [2.038, 9.2, 22.618], [9.104, 0.954, 18.193], [5.54, 7.729, 24.015], [0.897, 7.279, 14.406], [1.913, 6.386, 20.331], [5.536, 2.476, 24.005], [10.067, 3.756, 17.908], [6.658, 7.511, 19.676], [0.28, 1.183, 24.375], [5.897, 1.694, 20.343], [0.028, 2.303, 20.044], [0.577, 8.944, 19.226], [5.661, 1.018, 18.551], [9.086, 5.936, 18.814], [0.336, 10.361, 20.768], [7.285, 6.433, 24.392], [9.037, 7.731, 24.014], [3.785, 3.623, 24.434], [3.788, 5.067, 22.909], [2.035, 1.228, 22.422], [8.996, 9.039, 19.459], [3.788, 6.433, 24.384], [4.229, 2.946, 20.395], [2.362, 2.365, 18.495], [2.761, 3.443, 13.16], [5.064, 6.936, 15.231], [3.98, 9.706, 18.154], [7.169, 0.575, 16.966], [1.77, 5.336, 18.696], [2.483, 8.12, 19.463], [7.934, 1.061, 13.116], [5.245, 0.964, 15.602], [3.448, 4.216, 17.716], [3.002, 6.05, 14.287], [6.154, 9.115, 16.814], [0.801, 9.454, 15.717], [4.94, 9.26, 14.472], [9.221, 2.786, 14.686], [9.476, 5.327, 15.673], [8.673, 10.604, 15.421], [0.343, 7.72, 17.506], [6.892, 6.832, 16.721], [9.016, 7.656, 12.471]]}, "run_times": ["melt and quench of 2 cells with the learned potential PET-MAD, 64 runs (164 atoms): 2,298 to 8,428 s each on 4 vCPUs (AMD EPYC, Intel Xeon).", "r²SCAN relaxation, 128 runs (164 atoms): 363 to 3,059 s each on 16 vCPUs (AMD EPYC, Intel Xeon).", "HSE06 single point, 4 runs (164 atoms): 1,008 to 1,417 s each on 16 vCPUs (AMD EPYC, Intel Xeon)."]}